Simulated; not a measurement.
{"material": "amorphous Ta₅₈Nb₃₄Ti₈ oxide", "family": "optical oxide films and glasses", "design": {"base": "Ta", "second": "Ti", "second_percent": 8, "third": "Nb", "third_percent": 34, "fourth": null, "fourth_percent": 0}, "nominal_atomic_percent": {"Nb": 9.83, "O": 71.1, "Ta": 16.76, "Ti": 2.31}, "method": "One cell of this glass, which learned potentials quenched from the melt and DFT then relaxed. One cell's values scatter about the glass's. Springs kept the hot anions from pairing. So fast a quench leaves more disorder than a real glass has, and the composition may really crystallise or unmix. VASP then calculated the cells in r²SCAN+rVV10 at one k-point, without spin. A cell counts as relaxed if no force is over 0.15 eV/Å. A learned potential proposes how the ions follow a strain or a field, and directions in which it slides are pinned. That can leave one cell's modulus a fifth too high. The moduli are Voigt's averages, an upper bound. Neighbours are counted within 1.32 times the cation's usual distance to its three nearest anions, and their means are over the cations. The mean bond length averages each kind of bond's median. The formation energy is from the elements' crystals and molecules, whose runs had their own cutoff and k-meshes, with no correction. The electrons' responses are plain r²SCAN's. The spectrum is of independent electrons on a finer mesh, with the empty bands raised by HSE06's shift. Tauc's line is fitted where α is 30,000 to 200,000 per cm, and no gap is given where it ends well below the cells' lowest transitions. The index is at 633 nm, from ε∞ in a finite field, with that spectrum's dispersion.", "check_against_measurements": {"summary": "Against measurements on dense films and bulk glasses of oxides and oxynitrides, this method's mean error, and its root-mean-square error in a change, were: density 1% low and 5% (45 cases); Young's modulus 18% low and 21% (29 cases); index 1% high and 3% (34 cases); dielectric constant κ 3% low and 37% (76 cases); Tauc gap 13% low and 23% (31 cases, and 1 with no value). Over amorphous materials of all sorts, they were 1% high and 2% for 50 bond lengths, and 1% high and 13% for 53 coordination numbers. No formation energy or thermal conductivity was compared.", "properties": {"density": {"bar": "met", "least_change_taken_as_resolved": "12%"}, "Young's modulus": {"bar": "missed, with an error in a change of 21% (23% among films), against a bar of 11% and 64% for predicting no change", "least_change_taken_as_resolved": "26%"}, "refractive index": {"bar": "missed, with an error in a change of 4.1% among films, against a bar of 3.5% and 19% for predicting no change", "least_change_taken_as_resolved": "7%"}, "dielectric constant κ": {"bar": "missed, with an error in a change of 37% (45% among films), against a bar of 15% and 90% for predicting no change", "least_change_taken_as_resolved": "57%"}, "Tauc gap": {"bar": "missed, with an error in a change of 23%, against a bar of 9% and 39% for predicting no change", "least_change_taken_as_resolved": "26%"}, "mean bond length": {"bar": "missed, with an error in a change of 2.7% among films, against a bar of 2% and 22% for predicting no change", "least_change_taken_as_resolved": "4%"}, "mean coordination number": {"bar": "missed, with an error in a change of 13% (15% among films), against a bar of 10% and 69% for predicting no change", "least_change_taken_as_resolved": "17%"}}}, "atoms_in_the_cell": {"Nb": 9, "O": 71, "Ta": 17, "Ti": 3}, "density_g_per_cm3": 5.945, "youngs_modulus_gpa": 68.003, "mean_coordination": 5.552, "mean_bond_length_angstrom": 1.95, "formation_energy_ev_per_atom": -2.975, "bulk_modulus_gpa": 54.103, "shear_modulus_gpa": 26.347, "failures": [], "structure_from_the_learned_potential": {"cubic_cell_side_angstrom": 11.412, "positions_angstrom": {"Nb": [[7.989, 0.14, 10.541], [8.8, 7.922, 0.569], [5.13, 1.804, 7.626], [1.003, 6.944, 10.742], [7.799, 6.37, 3.265], [3.418, 4.516, 10.29], [0.773, 2.953, 3.772], [8.557, 2.989, 8.604], [9.721, 7.24, 8.891]], "O": [[0.716, 6.986, 1.331], [8.776, 4.907, 3.77], [0.999, 4.904, 3.458], [5.113, 7.488, 0.116], [3.089, 2.95, 11.159], [7.232, 8.154, 1.792], [1.134, 10.457, 9.719], [3.908, 0.403, 7.553], [0.987, 2.397, 5.449], [3.26, 9.418, 8.486], [3.742, 5.358, 0.662], [7.806, 4.521, 9.238], [2.434, 9.506, 5.318], [3.155, 6.592, 3.041], [3.213, 5.858, 6.537], [5.586, 10.209, 4.559], [8.098, 7.142, 10.146], [9.031, 7.658, 3.925], [5.774, 10.863, 1.786], [2.26, 8.431, 11.047], [2.457, 4.327, 8.703], [8.42, 1.396, 4.708], [4.419, 7.862, 5.189], [6.189, 5.692, 2.224], [1.516, 5.245, 10.959], [8.446, 6.518, 7.792], [4.784, 8.469, 2.45], [10.286, 9.524, 5.619], [0.107, 6.374, 8.942], [8.046, 10.772, 6.415], [3.868, 2.446, 3.451], [3.41, 11.262, 3.52], [0.996, 10.702, 0.901], [9.881, 8.986, 1.732], [4.668, 2.663, 9.297], [8.891, 6.351, 1.407], [9.262, 3.449, 6.563], [6.627, 6.569, 4.678], [6.01, 0.548, 10.346], [6.15, 1.345, 3.54], [2.742, 6.76, 9.337], [5.224, 5.255, 9.802], [10.491, 3.042, 8.747], [3.378, 0.361, 0.935], [5.984, 5.7, 7.201], [4.65, 4.707, 4.513], [3.058, 0.385, 9.93], [5.247, 2.134, 1.006], [7.049, 2.058, 7.851], [7.394, 9.536, 11.104], [8.321, 10.353, 3.707], [10.003, 8.845, 8.159], [10.37, 2.886, 3.67], [2.334, 9.182, 2.769], [4.376, 9.733, 10.982], [5.811, 1.172, 5.846], [0.564, 4.458, 6.879], [1.347, 1.542, 2.702], [1.062, 7.455, 6.792], [8.804, 0.191, 0.628], [8.4, 2.012, 10.144], [5.62, 7.79, 8.898], [6.916, 3.563, 4.847], [9.061, 11.02, 9.004], [0.663, 10.369, 7.164], [1.379, 1.497, 8.009], [0.013, 10.584, 3.551], [10.501, 7.646, 10.803], [10.359, 1.008, 6.951], [4.381, 3.088, 6.515], [0.346, 7.904, 4.149]], "Ta": [[4.638, 6.535, 1.729], [9.859, 9.327, 3.646], [1.571, 10.961, 2.64], [7.108, 11.368, 4.848], [5.89, 9.277, 0.842], [6.677, 6.13, 8.917], [8.78, 3.213, 4.814], [3.975, 8.255, 9.699], [1.3, 6.721, 3.026], [4.941, 6.12, 5.678], [1.656, 5.728, 7.592], [4.653, 0.986, 2.38], [3.934, 9.322, 4.065], [5.195, 2.819, 4.751], [4.391, 1.456, 10.835], [2.107, 11.159, 8.226], [9.783, 10.682, 7.252]], "Ti": [[2.316, 10.413, 11.104], [0.077, 2.549, 7.314], [0.807, 8.924, 5.855]]}}, "structure_relaxed_by_dft": {"cubic_cell_side_angstrom": 11.319, "positions_angstrom": {"Nb": [[8.312, 0.157, 10.436], [8.925, 7.641, 0.663], [5.144, 1.624, 7.755], [0.995, 6.825, 10.632], [7.823, 5.909, 3.359], [3.362, 4.525, 10.128], [1.25, 3.047, 3.969], [8.401, 3.051, 8.834], [9.591, 7.258, 8.782]], "O": [[0.778, 6.878, 1.297], [8.865, 4.414, 3.693], [1.312, 4.969, 3.418], [5.061, 7.58, 11.3], [2.976, 3.071, 11.23], [7.306, 8.38, 1.233], [0.895, 10.361, 9.567], [3.603, 0.508, 7.369], [2.125, 2.774, 5.42], [3.045, 9.407, 8.342], [3.628, 5.505, 0.614], [7.803, 4.686, 9.367], [2.474, 9.211, 5.24], [3.405, 6.738, 3.16], [3.066, 5.802, 6.366], [5.546, 9.992, 4.495], [8.025, 7.265, 10.092], [8.866, 7.366, 3.877], [5.771, 10.857, 1.716], [2.197, 8.384, 10.895], [2.288, 4.287, 8.592], [8.403, 1.251, 4.462], [4.67, 7.723, 5.223], [6.249, 5.748, 2.134], [1.402, 5.109, 10.814], [8.262, 6.613, 7.701], [4.85, 8.519, 2.258], [10.1, 9.242, 5.636], [0.036, 6.296, 8.839], [7.971, 10.65, 6.359], [3.83, 2.411, 3.363], [3.431, 10.947, 3.393], [0.854, 10.564, 0.963], [10.007, 8.676, 1.83], [4.377, 2.919, 9.244], [8.847, 6.063, 1.479], [9.054, 3.417, 6.793], [6.695, 6.09, 4.763], [5.39, 0.741, 9.484], [5.987, 1.234, 3.625], [2.686, 6.672, 9.233], [5.167, 5.332, 9.802], [10.337, 2.893, 8.839], [3.186, 0.443, 0.956], [5.85, 5.611, 7.253], [4.627, 4.549, 4.431], [2.672, 0.555, 9.846], [5.282, 1.965, 0.826], [7.027, 2.167, 7.953], [6.961, 10.119, 10.561], [8.232, 10.09, 3.681], [9.84, 8.924, 8.202], [10.808, 2.907, 4.684], [2.22, 8.884, 2.73], [4.176, 9.829, 10.772], [5.81, 0.987, 6.005], [0.374, 4.45, 6.745], [1.282, 1.387, 2.983], [0.972, 7.451, 6.82], [9.372, 11.05, 0.393], [8.128, 2.074, 10.442], [5.515, 7.864, 8.733], [6.915, 3.346, 4.964], [9.235, 11.306, 8.803], [0.574, 10.367, 6.931], [1.099, 1.572, 7.792], [0.054, 10.294, 3.697], [10.441, 7.55, 10.68], [10.193, 1.073, 6.538], [4.584, 3.101, 6.633], [0.261, 7.7, 4.153]], "Ta": [[4.684, 6.599, 1.626], [9.769, 9.051, 3.691], [1.528, 10.81, 2.675], [7.003, 11.185, 4.775], [5.796, 9.422, 0.569], [6.571, 6.231, 8.896], [8.847, 2.962, 4.984], [3.836, 8.287, 9.534], [1.468, 6.833, 2.98], [4.876, 5.925, 5.678], [1.545, 5.659, 7.487], [4.539, 0.986, 2.301], [3.949, 9.013, 3.978], [5.163, 2.721, 4.847], [4.11, 1.579, 10.681], [1.936, 11.23, 8.088], [9.747, 10.657, 7.06]], "Ti": [[2.042, 10.358, 10.931], [11.079, 2.673, 7.216], [0.783, 8.822, 5.764]]}}, "run_times": ["melt and quench on the learned potential PET-MAD-S 1.6 (with VASP's single points, to correct its pressure), 6 runs (97 to 104 atoms): 3,975 to 5,383 s each on 4 vCPUs (Intel Xeon).", "r²SCAN+rVV10 relaxation in VASP, 6 runs (97 to 104 atoms): 926 to 2,372 s each on 16 vCPUs (AMD EPYC, Intel Xeon).", "r²SCAN response to a field in VASP, 4 runs (97 to 104 atoms): 1,418 to 3,994 s each on 16 vCPUs (AMD EPYC, Intel Xeon).", "r²SCAN response to a field in VASP (again, by damped steps, as the Born charges had missed their sum rule), 3 runs (97 to 104 atoms): 3,453 to 7,406 s each on 16 vCPUs (AMD EPYC, Intel Xeon).", "r²SCAN+rVV10 force constants in VASP, 4 runs (97 to 104 atoms): 690 to 1,052 s each on 16 vCPUs (AMD EPYC, Intel Xeon).", "r²SCAN+rVV10 elastic constants in VASP, 6 runs (97 to 104 atoms): 886 to 2,467 s each on 16 vCPUs (AMD EPYC, Intel Xeon).", "HSE06 levels in VASP, 4 runs (97 to 104 atoms): 327 to 375 s each on 16 vCPUs (AMD EPYC, Intel Xeon).", "r²SCAN optical spectrum in VASP, 4 runs (97 to 104 atoms): 496 to 1,027 s each on 16 vCPUs (AMD EPYC, Intel Xeon)."]}